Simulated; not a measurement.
{"formula": "Na4Sc3US8", "space_group": "R-3m", "property": "relaxed structure and formation energy", "method": {"name": "r²SCAN", "program": "dft", "known_error": "On compounds of Pa to Cm in our tests, with or without rVV10, it missed over 50 measured formation enthalpies by 0.07 to 0.08 eV per atom and 147 volumes by 2.2% on average. Its competing phases and elements may have used any of our builds. Put on one zero, their energies agreed within 0.13 meV per atom in nine of ten, but about one magnetic run in fifty ended in another state."}, "notes": ["A learned potential took the relaxation's first steps, and DFT finished it. No distortion of lower symmetry was looked for, except any that an order of spins or orbitals brings, so the crystal may be unstable against one.", "The values with spin–orbit coupling rest on a further run, with no atom moved and the spins started along c. All the others leave it out. With Pa to Cm we haven't tested the coupling's effect on the formation energy against measurement, and it can differ much between functionals and between programs.", "The hull is built from a list of measured and predicted phases of these elements, in the same method. Most of those were relaxed by a learned potential and then loosely by DFT, which in a few left the potential's cell as it was.", "In our tests the cohesive energies of 22 transition metals missed by 0.4 eV per atom on average, and a compound carries its elements' errors in proportion.", "In our tests the cohesive energies of Th to Cm missed by up to 1 eV per atom.", "A label such as Na1 counts that element's sites, in the structure's order.", "The formation energy is relative to bcc Na, hcp Sc (ferromagnetic in r²SCAN, unlike the real metal; the moments lower that metal by about 40 meV per Sc atom), α-U and orthorhombic S₈.", "Our list of phases has no other structure of this formula, so none was compared.", "A partly filled 5f shell has several states in r²SCAN, and a calculation can end in one that is up to 0.1 eV per atom above the lowest, with another gap and another ranking of the magnetic orders.", "The moments on uranium are the spins alone, without the orbital moment, which opposes the spin and is usually as large or larger. The real moments on uranium, and their order, may be quite different, or they may vanish.", "Uranium has no stable isotope, so this crystal is radioactive.", "r²SCAN can give a metal moments that are too large, or that the real one lacks, and can choose the wrong order."], "caution": "Some of these results are doubtful; see the notes after them.", "structure": {"cell": {"a": 7.676, "c": 19.786}, "sites": [["Na", "3a", 0, 0, 0], ["Na", "9e", 0.5, 0, 0], ["Sc", "9d", 0.5, 0, 0.5], ["U", "3b", 0, 0, 0.5], ["S", "6c", 0, 0, 0.2387], ["S", "18h", 0.1597, 0.8403, 0.0922]], "relaxed_in": "r²SCAN", "before_relaxation": {"source": "a calculated one from the Alexandria database", "space_group": "R-3m", "cell": {"a": 7.652, "c": 19.988}, "sites": [["Na", "3a", 0, 0, 0], ["Na", "9e", 0.5, 0, 0], ["Sc", "9d", 0.5, 0, 0.5], ["U", "3b", 0, 0, 0.5], ["S", "6c", 0, 0, 0.2384], ["S", "18h", 0.1617, 0.8383, 0.0929]]}}, "values": {"formation_energy_eV_per_atom": -1.934, "energy_above_hull_meV_per_atom": 19, "cohesive_energy_eV_per_atom": 4.78, "band_gap_eV": 0.0, "states_at_fermi_level_per_eV_per_atom": 0.09, "unenhanced_sommerfeld_coefficient_mJ_per_K2_per_mol_of_atoms": 0.21, "density_g_per_cm3": 3.56, "volume_Å3_per_atom": 21.03, "magnetic_order": "ferromagnetic", "kind_of_order_is_decided_in_this_method": false, "net_moment_μB_per_formula_unit": 3.0, "formation_energy_with_spin_orbit_eV_per_atom": -1.931, "band_gap_with_spin_orbit_eV": 0.0, "states_at_fermi_level_with_spin_orbit_per_eV_per_atom": 0.1, "dimensions_of_bonding": 3, "is_polar": false, "nearest_neighbours_Å": {"Sc–S": 2.62, "U–S": 2.74, "Na–S": 2.8}, "neighbours": {"Na1": "6 S at 2.80 Å [NaS₆ octahedron, angles 82 to 98°]", "Na2": "6 S (2 at 2.90 and 4 at 2.91 Å) [NaS₆ octahedron, angles 83 to 97°]", "Sc": "6 S (4 at 2.62 and 2 at 2.63 Å) [ScS₆ octahedron, angles 86 to 94°]", "U": "6 S at 2.74 Å [US₆ octahedron, angles 86 to 94°]", "S1": "3 Sc at 2.63 Å and 3 Na at 2.90 Å", "S2": "2 Sc at 2.62 Å, 1 U at 2.74 Å and 3 Na (1 at 2.80 and 2 at 2.91 Å)"}, "shortest_distances_of_other_pairs_Å": {"Na–Na": 3.84, "Sc–Sc": 3.84, "Sc–U": 3.84, "Na–Sc": 3.97, "Na–U": 3.97}, "lowest_mixture_of_other_formulas": [{"formula": "NaScS2", "space_group": "R-3m", "share_of_atoms": 0.75, "formation_energy_eV_per_atom": -2.018, "structure_is_from": "the Materials Project"}, {"formula": "NaUS2", "space_group": "R-3m", "share_of_atoms": 0.25, "formation_energy_eV_per_atom": -1.759, "structure_is_from": "our own calculations"}], "energy_above_that_mixture_meV_per_atom": 19}, "notes_on_the_results": {"notes": ["The states at the Fermi level are averaged over about 0.1 eV. Its bands overlap so little that this average may be what gives it most of them, so they and the Sommerfeld coefficient are only rough.", "Through its 6 S, Na1 shares edges with 6 Na and 6 Sc, and corners with 6 U. Through its 6 S, Na2 shares edges with 6 Na, 4 Sc and 2 U, and corners with 6 Sc. Through its 6 S, Sc shares edges with 6 Na, 4 Sc and 2 U, and corners with 6 Na. Through its 6 S, U shares edges with 6 Na and 6 Sc, and corners with 6 Na.", "The magnetic order is undecided, since the lowest states are too close to rank with confidence.", "It has no gap, as the valence and conduction bands overlap, by at least 0.14 eV. r²SCAN puts the filled 5f levels of uranium too high and the empty ones too low, which can close a gap, and then makes its magnetic order unreliable.", "With spin–orbit coupling it has no gap, as the valence and conduction bands, of both spins together, overlap by at least 0.19 eV. Without it there is none, as they overlap by at least 0.14 eV. The two overlaps come from different k-points, so a change in them needn't all be the coupling's.", "Its bands, in r²SCAN, touch or overlap only slightly, and that functional can close a real gap."]}, "run_times": {"relaxation_and_ground_state": ["The learned potential PET-OMat, first guess at the structure, which DFT may not use (16 atoms): 10 s on 4 vCPUs (AMD EPYC).", "r²SCAN single point, 2 runs (16 atoms): 13 s (3×3×3 k-mesh, spin-polarised) and 13 s (5×5×5 k-mesh, light settings) on 4 vCPUs (Intel Xeon).", "r²SCAN single point, 11 runs (spin-polarised): from 9 s (16 atoms, 256 k-points, light settings) to 1.9 min (64 atoms, 64 k-points, light settings) on 16 vCPUs, summing to 8.7 min.", "r²SCAN relaxation (16 atoms, 5×5×5 k-mesh, spin-polarised, 6 steps): 2.0 min on 16 vCPUs (Intel Xeon).", "r²SCAN single point with band energies, 4 runs (16 atoms, 784 k-points, spin-polarised): from 55 s (bands at 21 k-points) to 1.7 min (bands at 3 k-points) on 16 vCPUs (Intel Xeon), summing to 5.2 min.", "r²SCAN single point with density of states (16 atoms, 4×4×4 k-mesh, 8×8×8 k-mesh for the density of states, spin-polarised): 26 s on 16 vCPUs (Intel Xeon).", "r²SCAN+SOC single point with density of states (16 atoms, 4×4×4 k-mesh, 8×8×8 k-mesh for the density of states): 88 s on 16 vCPUs (Intel Xeon).", "r²SCAN+SOC single point with band energies (16 atoms, 4×4×4 k-mesh, bands at 16 k-points): 77 s on 16 vCPUs (Intel Xeon).", "Together these used 5.2 vCPU-hours."]}}